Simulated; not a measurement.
{"formula": "NaPH2Se2", "space_group": "C2/m", "property": "spin–orbit splittings at the band edges", "method": {"name": "r²SCAN with spin–orbit coupling", "program": "dft", "known_error": "In our tests on 11 semiconductors with no atom heavier than tellurium, r²SCAN's split-off energies were typically 5% under the measured ones (in Carrier and Wei, arXiv:cond-mat/0403409), while its gaps are usually too narrow, and its spin splittings have had only one test against measurement (Sakano et al., arXiv:1205.3005)."}, "notes": ["The bands, and so the gap, were made self-consistent with spin–orbit coupling, with no atom moved.", "The crystal has an inversion, which with time reversal keeps every level twofold, so no band's spins are split.", "Coordinates of k are in the reciprocal axes of the conventional cell.", "The remaining notes are on the crystal's structure and ground state.", "The gap in r²SCAN+rVV10 is typically 20 to 30% too narrow, by our tests."], "values": {"r²SCAN_gap_without_the_coupling_eV": 2.49, "r²SCAN_gap_with_the_coupling_eV": 2.48, "valence_top_at": "zone-boundary point k = (1, 0, −0.5)", "conduction_bottom_at": "near k = (0.87, 0, 0.31)", "valence_spin_splitting_meV": 0, "valence_spin_splitting_coefficient_α_eV_Å": 0, "conduction_spin_splitting_meV": 0, "conduction_spin_splitting_coefficient_α_eV_Å": 0}, "structure": {"cell": {"a": 9.831, "b": 7.527, "c": 6.675, "beta": 105.79}, "sites": [["Na", "4g", 0, 0.2231, 0], ["P", "4i", 0.313, 0, 0.2596], ["H", "8j", 0.0997, 0.3545, 0.6517], ["Se", "4i", 0.1272, 0, 0.3711], ["Se", "4i", 0.276, 0, 0.9232]], "relaxed_in": "r²SCAN+rVV10", "starting_structure": "a calculated one, made by putting other elements into a structure from the Materials Project or the Crystallography Open Database and relaxing it with the learned potential PET-OMat"}, "ground_state": {"method": "r²SCAN+rVV10", "program": "dft", "energy_above_hull_meV_per_atom": 6, "magnetic_order": "none"}, "notes_on_the_results": {"notes": ["Without the coupling, neither edge is a threefold level that lies clear of the other bands, so no split-off energy is given."]}, "run_times": {"this_property": ["r²SCAN single point, 2 runs (12 atoms): 8 s (45 k-points) and 20 s (180 k-points) on 4 vCPUs (Intel Xeon).", "r²SCAN single point with band energies (12 atoms, 45 k-points, bands at 107 k-points): 8 s on 16 vCPUs (Intel Xeon).", "r²SCAN single point with band energies (12 atoms, 45 k-points, bands at 27 k-points): 7 s on 4 vCPUs (Intel Xeon).", "r²SCAN+SOC single point with band energies (12 atoms, 45 k-points, with a search for the band edges over many further k-points): 21 s on 16 vCPUs (Intel Xeon).", "Together these used 10 vCPU-minutes."]}}